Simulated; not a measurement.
{"film": "amorphous In–Ga oxide (In:Ga = 3:1)", "defect": "one added H", "method": "Plane-wave PAW DFT in VASP 6.6.1, with the potentials In_d, Ga_d_GW, Zn, O and H, at 450 eV, in a periodic amorphous cell of about 72 metal atoms, made self-consistent at the one k-point (¼, ¼, ¼). Each run begins with a rough one in PBEsol, which in a charged cell gives a BRMIX warning, as it starts from neutral atoms. Every run is a single point at a structure that r²SCAN relaxed in our DFT code, in a cell that a learned potential had quenched. A defect's structure is a minimum from a search about one site. It needn't be the lowest there, nor its charge the stable one. The cell has one defect for about 100 O, and a uniform background cancels any charge. Its O are matched to the perfect film's by the least movement, which also names any vacant site, and a distance from the defect is from the nearest of that site and its H. The O K edge is the absorption of X-rays by one O's 1s electron, in the dipole approximation, as the mean of three polarisations. The cell is made self-consistent, without spin, with a whole 1s electron or half of one taken from that O and from the cell, in the meta-GGA r²SCAN or LAK. With that density held, the empty levels are found at four special k-points. A line's energy is its level, plus the cost in total energy of the whole hole in the same functional, plus one constant for each method, which puts crystalline ZnO's highest peak at 537.6 eV, the median of seven published spectra, which span 1.1 eV. Lines are Gaussians, 1 eV wide at half height, and there are no vibrations or excitations of a second electron. Everything is for 528 to 548 eV. The edge is where the cross-section first reaches 0.25 Mb, the mean energy is weighted by it, and a peak is a maximum that stands out by 3% of the highest. An initial-state shift is the depth of r²SCAN's 1s level with no hole, less the mean in the perfect cell. For that, the levels of the half of the atoms that lie furthest from the defect are aligned with the perfect cell's. The O is the hydroxyl's, or at a vacancy the one within 4 Å whose level the vacancy changes most, up or down. It's compared with the O at the same site of the perfect film. A film's spectrum would be the mean over all its O. The initial-state shifts aren't corrected for the charged defect's periodic images or background. In, Ga and Zn count as bonded to O within 2.65, 2.35 and 2.5 Å, and to H within 2.45, 2.2 and 2.25, and H to O within 1.3.", "film's_making": "The film is modelled by 8 cubic, periodic and stoichiometric cells of 180 atoms, with no surface and no hydrogen of their own. A learned potential cooled each from a melt, at 10 K/ps from 1,900 to 700 K, at no pressure. r²SCAN relaxed the cells to zero pressure, though a cube keeps a shear stress of about 1 GPa, and aged them: it put a vacancy (neutral, and +2) or a proton at each O, or a hydride beside each metal atom, relaxed, undid that and relaxed again, and kept any form that was over 0.04 eV lower with no O–O or metal–metal bond. A wider search can still find lower ones. A sputtered or ALD film isn't made so, and its structure may differ.", "known_errors": "At three sites in r²SCAN with a whole hole, a 3×3×3 mesh in place of the four k-points changed the cross-section by 1% on average, and moved the edge and peaks by at most 0.1 eV, though a faint peak can come or go. No larger cell was tried, and no second code has repeated a spectrum.", "lab_check": "Six measured peaks of crystalline β-Ga₂O₃, In₂O₃ and Mg(OH)₂ were compared with our nearest ones. On the scale that we had fixed beforehand, from the highest peaks of ZnO and MgO, r²SCAN's with a whole hole were 1.0 eV off on average, or 30% of the peaks' spacing, which misses our bar of 15%. That matched different peaks of MgO, so after seeing the spectra we set the scale here on ZnO alone. On it the miss is 0.5 eV (15%) with a whole hole in either functional, which is no fresh test. Half a hole does as well on the oxides, but gives no separate first peak in the hydroxide. The heights weren't checked, and we found no measured spectrum of a film like these or of a defect.", "series": "O K edges: added H atoms in amorphous In–Ga oxide (In:Ga = 3:1)", "cell": {"name": "cell 3, site 130", "atoms_with_no_defect": "In54 Ga18 O108", "side_Å": 13.35, "film's_density_g/cm³": 6.51}, "charge": "+1", "hydrogen_is": "a hydroxyl", "atoms_within_4_Å_of_the_defect_or_described_below,_by_their_numbers_in_this_cell,_xyz_in_Å": "H 180: 0.00 0.00 0.00; O 150: 0.53 0.63 0.53; O 115: -1.46 -1.43 -0.59; Ga 62: 2.45 0.49 0.37; In 9: -0.50 1.14 2.44; O 148: 1.12 1.84 -1.94; O 120: 0.63 -1.16 -2.61; O 130: -2.39 0.70 1.57; Ga 65: -0.65 -2.87 0.18; O 135: 1.16 -2.88 0.03; Ga 55: 0.34 0.59 -3.09; In 36: 0.31 3.11 -0.57; O 100: 3.31 -0.76 -0.62; In 33: -3.22 -1.09 0.66; O 123: -0.82 3.13 1.28; O 116: 2.81 0.04 2.10; In 26: -1.40 -1.85 -2.75; O 165: -2.04 2.64 -1.37; In 31: 2.27 -2.27 -1.71; O 76: -1.54 0.29 -3.29; O 141: -1.35 -2.79 1.97; In 6: -2.75 2.54 0.58; O 149: 3.08 2.20 0.46; O 160: 0.30 -0.27 3.89", "O": "atom 150", "is": "a hydroxyl's O", "neighbours_(and_how_many_O_each_metal_has)": "Ga at 1.93 Å (4 O), In at 2.23 Å (6 O); H at 0.980 Å", "from_the_defect_Å": 0.98, "in_the_perfect_film": "Ga at 1.85 Å (4 O), In at 2.11 Å (6 O), In at 2.20 Å (6 O)", "moved_from_there_Å": 0.42, "initial-state_shift_in_r²SCAN_eV": 1.31, "of_which_the_change_from_the_perfect_film_eV": 1.72, "absorption_in_the_perfect_film": {"cross-section_in_Mb_at_every_0.5_eV_from_528_eV": {"r²SCAN, whole hole": "0.00 0.00 0.00 0.00 0.01 0.04 0.09 0.20 0.39 0.69 0.97 1.10 0.99 0.75 0.63 0.68 0.66 0.54 0.46 0.47 0.57 0.66 0.69 0.71 0.69 0.67 0.63 0.54 0.43 0.38 0.38 0.35 0.32 0.33 0.32 0.28 0.26 0.27 0.30 0.33 0.36", "r²SCAN, half a hole": "0.00 0.00 0.00 0.01 0.03 0.07 0.13 0.22 0.36 0.56 0.84 1.07 1.07 0.96 0.89 0.85 0.74 0.60 0.51 0.56 0.68 0.76 0.80 0.81 0.85 0.89 0.85 0.69 0.56 0.53 0.48 0.42 0.42 0.40 0.34 0.30 0.30 0.33 0.35 0.36 0.39", "LAK, whole hole": "0.00 0.00 0.00 0.00 0.01 0.04 0.10 0.22 0.43 0.70 0.96 1.07 0.96 0.74 0.65 0.69 0.62 0.49 0.42 0.44 0.55 0.63 0.65 0.66 0.65 0.64 0.61 0.54 0.44 0.39 0.37 0.35 0.33 0.32 0.30 0.27 0.26 0.27 0.30 0.33 0.36"}, "peaks_in_eV_(and_Mb)": {"r²SCAN, whole hole": "533.5 (1.10), 535.6 (0.69), 539.4 (0.71)", "r²SCAN, half a hole": "533.7 (1.10), 540.5 (0.89)", "LAK, whole hole": "533.5 (1.07), 535.5 (0.69), 539.5 (0.66)"}, "edge_eV": {"r²SCAN, whole hole": 531.66, "r²SCAN, half a hole": 531.64, "LAK, whole hole": 531.59}, "mean_energy_eV": {"r²SCAN, whole hole": 538.31, "r²SCAN, half a hole": 538.53, "LAK, whole hole": 538.27}}, "absorption_with_the_defect": {"cross-section_in_Mb_at_every_0.5_eV_from_528_eV": {"r²SCAN, whole hole": "0.00 0.00 0.00 0.00 0.00 0.00 0.00 0.00 0.00 0.01 0.05 0.13 0.33 0.65 0.95 1.11 1.30 1.48 1.35 1.02 0.87 0.81 0.77 0.75 0.73 0.70 0.61 0.55 0.53 0.52 0.50 0.42 0.33 0.28 0.28 0.29 0.28 0.29 0.33 0.35 0.36", "r²SCAN, half a hole": "0.00 0.00 0.00 0.00 0.00 0.00 0.00 0.00 0.01 0.03 0.08 0.15 0.29 0.49 0.69 0.82 0.88 0.90 1.03 1.09 1.05 0.99 0.96 1.02 1.15 1.10 0.92 0.80 0.76 0.76 0.73 0.59 0.44 0.38 0.36 0.33 0.31 0.34 0.37 0.38 0.40", "LAK, whole hole": "0.00 0.00 0.00 0.00 0.00 0.00 0.00 0.00 0.00 0.01 0.04 0.12 0.31 0.64 0.96 1.17 1.43 1.57 1.30 0.95 0.80 0.74 0.73 0.70 0.66 0.65 0.61 0.54 0.52 0.51 0.50 0.44 0.35 0.30 0.28 0.29 0.29 0.29 0.31 0.33 0.35"}, "peaks_in_eV_(and_Mb)": {"r²SCAN, whole hole": "536.6 (1.49)", "r²SCAN, half a hole": "537.4 (1.09), 540.1 (1.16)", "LAK, whole hole": "536.4 (1.58)"}, "edge_eV": {"r²SCAN, whole hole": 533.84, "r²SCAN, half a hole": 533.88, "LAK, whole hole": 533.87}, "mean_energy_eV": {"r²SCAN, whole hole": 539.2, "r²SCAN, half a hole": 539.89, "LAK, whole hole": 539.17}}, "change_from_the_perfect_film_eV": {"edge": {"r²SCAN, whole hole": 2.18, "r²SCAN, half a hole": 2.24, "LAK, whole hole": 2.28}, "mean energy": {"r²SCAN, whole hole": 0.89, "r²SCAN, half a hole": 1.35, "LAK, whole hole": 0.9}}, "run_times": ["r²SCAN ground state, with core levels and field gradients, in VASP, 2 runs (180 to 181 atoms): 660 to 918 s each on 16 vCPUs (AMD EPYC, Intel Xeon).", "r²SCAN single point with a core hole, and its absorption at that density, in VASP, 2 runs (180 to 181 atoms): 2,937 to 3,516 s each on 16 vCPUs (AMD EPYC, Intel Xeon).", "r²SCAN single point with half a core hole, and its absorption at that density, in VASP, 2 runs (180 to 181 atoms): 2,763 to 2,901 s each on 16 vCPUs (AMD EPYC).", "LAK single point with a core hole, and its absorption at that density, in VASP, 2 runs (180 to 181 atoms): 2,497 to 3,171 s each on 16 vCPUs (AMD EPYC).", "LAK ground state, with core levels and field gradients, in VASP, 2 runs (180 to 181 atoms): 690 to 1,024 s each on 16 vCPUs (AMD EPYC)."]}